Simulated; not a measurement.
{"formula": "BaSr2(PO4)2", "space_group": "R-3m", "property": "infrared spectrum", "method": {"name": "r²SCAN, from the harmonic vibrations at Γ and the Born charges", "program": "dft", "known_error": "In our tests of r²SCAN on 200 measured infrared and Raman lines of 41 crystals, half of the frequencies were within 1.6% and nine in ten within 7%, soft ones worst, but no intensity was compared with a measurement."}, "notes": ["By symmetry, the optical modes are 5A1g + 6Eg, seen in Raman spectra alone; 5A2u + 6Eu, seen in infrared spectra alone; and A1u + A2g, seen in neither.", "Only a few kinds of bond are examined in naming a mode's motion, so it may also stretch others.", "The lines are at their harmonic, transverse frequencies. Stability away from Γ wasn't calculated. Intensities are areas, averaged over directions and for a mole of the formula as it's written. A relative one has the largest as 100, and is null where symmetry forbids the line. Brackets give the direction of the field that is absorbed. Only the main shares of the kinetic energy are given.", "The remaining notes are on the crystal's structure and ground state.", "The gap in r²SCAN is typically 20 to 30% too narrow, by our tests."], "structure": {"cell": {"a": 5.448, "c": 20.258}, "sites": [["Ba", "3a", 0, 0, 0], ["Sr", "6c", 0, 0, 0.208], ["P", "6c", 0, 0, 0.4101], ["O", "6c", 0, 0, 0.3341], ["O", "18h", 0.1541, 0.8459, 0.5636]], "relaxed_in": "r²SCAN", "starting_structure": "a calculated one from the Materials Project"}, "values": {"infrared_active_lines": 11, "strongest_line_cm-1": 1002, "its_intensity_km_per_mol": 3465, "total_intensity_km_per_mol": 7959, "highest_polar_longitudinal_frequency_cm-1": 1108, "lines": [{"frequency_cm-1": 70, "symmetry": "A2g", "relative_intensity": null, "raman_active": false, "kinetic_energy": "O 100%", "motion": "turns PO₄ groups"}, {"frequency_cm-1": 91, "symmetry": "Eu (⊥ c)", "relative_intensity": 0, "raman_active": false, "kinetic_energy": "Ba 63%, Sr 23%"}, {"frequency_cm-1": 127, "symmetry": "A1g", "relative_intensity": null, "raman_active": true, "kinetic_energy": "Sr 99%"}, {"frequency_cm-1": 131, "symmetry": "Eu (⊥ c)", "relative_intensity": 31, "raman_active": false, "kinetic_energy": "O 45%, Sr 42%"}, {"frequency_cm-1": 133, "symmetry": "Eg", "relative_intensity": null, "raman_active": true, "kinetic_energy": "Sr 98%"}, {"frequency_cm-1": 138, "symmetry": "A1u", "relative_intensity": null, "raman_active": false, "kinetic_energy": "O 100%", "motion": "turns PO₄ groups"}, {"frequency_cm-1": 157, "symmetry": "A2u (∥ c)", "relative_intensity": 8, "raman_active": false, "kinetic_energy": "Sr 65%, Ba 18%"}, {"frequency_cm-1": 159, "symmetry": "Eg", "relative_intensity": null, "raman_active": true, "kinetic_energy": "O 70%, P 28%", "motion": "shifts PO₄ groups"}, {"frequency_cm-1": 190, "symmetry": "A2u (∥ c)", "relative_intensity": 8, "raman_active": false, "kinetic_energy": "Ba 54%, O 28%, P 17%"}, {"frequency_cm-1": 218, "symmetry": "Eu (⊥ c)", "relative_intensity": 5, "raman_active": false, "kinetic_energy": "O 90%", "motion": "turns PO₄ groups"}, {"frequency_cm-1": 231, "symmetry": "A1g", "relative_intensity": null, "raman_active": true, "kinetic_energy": "O 60%, P 40%", "motion": "shifts PO₄ groups"}, {"frequency_cm-1": 245, "symmetry": "Eg", "relative_intensity": null, "raman_active": true, "kinetic_energy": "O 99%", "motion": "turns PO₄ groups"}, {"frequency_cm-1": 412, "symmetry": "Eg", "relative_intensity": null, "raman_active": true, "kinetic_energy": "O 100%", "motion": "bends PO₄ groups"}, {"frequency_cm-1": 442, "symmetry": "Eu (⊥ c)", "relative_intensity": 1, "raman_active": false, "kinetic_energy": "O 100%", "motion": "bends PO₄ groups"}, {"frequency_cm-1": 549, "symmetry": "A2u (∥ c)", "relative_intensity": 12, "raman_active": false, "kinetic_energy": "O 75%, P 25%", "motion": "bends PO₄ groups"}, {"frequency_cm-1": 551, "symmetry": "Eu (⊥ c)", "relative_intensity": 13, "raman_active": false, "kinetic_energy": "O 73%, P 26%", "motion": "bends PO₄ groups"}, {"frequency_cm-1": 559, "symmetry": "Eg", "relative_intensity": null, "raman_active": true, "kinetic_energy": "O 75%, P 25%", "motion": "bends PO₄ groups"}, {"frequency_cm-1": 613, "symmetry": "A1g", "relative_intensity": null, "raman_active": true, "kinetic_energy": "O 87%", "motion": "bends PO₄ groups"}, {"frequency_cm-1": 936, "symmetry": "A2u (∥ c)", "relative_intensity": 0, "raman_active": false, "kinetic_energy": "O 99%", "motion": "stretches P–O symmetrically"}, {"frequency_cm-1": 936, "symmetry": "A1g", "relative_intensity": null, "raman_active": true, "kinetic_energy": "O 100%", "motion": "stretches P–O symmetrically"}, {"frequency_cm-1": 993, "symmetry": "Eg", "relative_intensity": null, "raman_active": true, "kinetic_energy": "O 55%, P 45%", "motion": "stretches P–O antisymmetrically"}, {"frequency_cm-1": 1002, "symmetry": "Eu (⊥ c)", "relative_intensity": 100, "raman_active": false, "kinetic_energy": "O 54%, P 46%", "motion": "stretches P–O antisymmetrically"}, {"frequency_cm-1": 1023, "symmetry": "A2u (∥ c)", "relative_intensity": 49, "raman_active": false, "kinetic_energy": "O 59%, P 41%", "motion": "stretches P–O antisymmetrically"}, {"frequency_cm-1": 1047, "symmetry": "A1g", "relative_intensity": null, "raman_active": true, "kinetic_energy": "O 54%, P 46%", "motion": "stretches P–O antisymmetrically"}]}, "ground_state": {"method": "r²SCAN", "program": "dft", "energy_above_hull_meV_per_atom": 13, "magnetic_order": "none"}, "notes_on_the_results": {"notes": ["The Born charges, as means over directions and each element's atoms, are 2.70 for Ba, 2.66 for Sr, 3.32 for P and −1.83 for O. A line's dipole needn't follow from the mean Born charges, since their principal values run from −2.55 to −1.38 for O."]}, "run_times": {"this_property": ["r²SCAN DFPT Γ-point phonons, permittivity and Born charges with their ground state (13 atoms, 108 k-points, further k-points of its own for the field's response): 28 s on 16 vCPUs (AMD EPYC)."]}}